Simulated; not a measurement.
{"formula": "Pd2AgSb2", "space_group": "C2/m", "property": "Mössbauer parameters", "of": {"nucleus": "121Sb"}, "method": {"name": "r²SCAN", "program": "dft", "known_error": "In our tests its isomer shifts missed 16 measured ones by 0.5 mm/s on average, and its quadrupole couplings missed 83 measured ones of various elements, three of them Sb's, by 10% in the median."}, "notes": ["The parameters are for atoms at rest. Velocities are for the γ ray of 37.13 keV. The coupling is eQVzz, for the ground level's tabulated quadrupole moment Q of −543 mb (Stone, IAEA, INDC(NDS)-0833, 2021).", "The isomer shift is against InSb, from the density at the nucleus by a straight line that is fitted to the measured shifts of 16 sites. In our tests that line put InSb itself at +0.47 mm/s, and not at zero. How well it ranks similar crystals hasn't been tested.", "Spin–orbit coupling is left out, which can move the gradients at and beside Sb. In our tests it moved some heavy elements' by next to nothing, and Bi's in Bi₂Se₃ by over half."], "values": {"sites": {"Sb": {"isomer_shift_mm_per_s": -1.12, "quadrupole_coupling_mm_per_s": -2.69, "Vzz_1e21_V_per_m2": 6.13, "asymmetry": 0.59, "Vzz_axis": "towards a neighbouring Pd"}}}, "structure": {"cell": {"a": 8.657, "b": 4.319, "c": 5.475, "beta": 95.09}, "sites": [["Pd", "4i", 0.3113, 0, 0.1917], ["Ag", "2a", 0, 0, 0], ["Sb", "4i", 0.364, 0, 0.6931]], "relaxed_in": "r²SCAN", "starting_structure": "a calculated one from the Alexandria database"}, "ground_state": {"method": "r²SCAN", "program": "dft", "energy_above_hull_meV_per_atom": 96, "magnetic_order": "none"}, "notes_on_the_results": {"notes": ["By Löwdin's projections, Sb's valence shell holds 1.73 s and 3.36 p electrons, of which the p orbital along the axis of Vzz holds 1.08 electrons, and the two across it 1.14 each on average. These counts move charge from anions to cations, so they compare only between sites with like neighbours, and to about 0.03 electron. In our tests an imbalance of under 0.2 electron followed the gradient poorly. In a few test crystals an s electron was worth about −19 mm/s of shift, and a p electron +1."]}, "run_times": {"this_property": ["r²SCAN single point with electric field gradients, 2 runs (5 atoms): 15 s (1,920 k-points) and 24 s (4,160 k-points) on 16 vCPUs.", "r²SCAN single point (5 atoms, 972 k-points): 51 s on 4 vCPUs (Intel Xeon).", "Together these used 14 vCPU-minutes."]}}